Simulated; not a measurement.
{"formula": "Pb2ZrTiO6", "space_group": "R3m", "property": "point defect", "of": {"defect": "Ta on Ti's site"}, "method": {"name": "r²SCAN supercell at one k-point, searched from several starting structures in PBEsol, corrected for its size, and set against HSE06's band edges, with the energies of the states that are stable or nearly so from a larger supercell of 130 atoms", "program": "VASP 6.6.1, with our DFT code for the band edges and the permittivity, and pydefect 0.10.1 for the correction", "known_error": "Twenty donors' levels were 0.15 eV from measured ones on average, but the seven deeper than 0.1 eV were 0.4 off and the worst 1.4; formation energies were 0.5 eV off for Schottky and Frenkel pairs, nearly all in halides, and a like calculation of neutral oxygen vacancies was 0.8 eV off; those tests had no larger supercell."}, "notes": ["Charges from +1 to −1 were calculated, in a supercell of 60 atoms whose images lie 10.0 Å apart. There, at one mean-value k-point, away from Γ, VASP relaxed twelve defect structures with PBEsol, and then, with r²SCAN, the best at each charge that the defect held. A relaxation stops, often at its first step in the second functional, once it is predicted to gain under 4 meV more in the first or 8 meV in the second, and that gain is counted. One that runs out of steps may have up to 50 meV left. The size correction (after Kumagai and Oba) uses a static permittivity of 30 to 171 by axis.", "Only the nearest neighbours are listed, so longer bonds may be left out. In such a compound of Pb and Ti, HSE06's gap may be too wide as well as too narrow, and the levels' depths err with it. The edges' error also passes into the formation energies of charged states, and of those with a shallow or localised carrier.", "Spin–orbit coupling is left out, though it is strong in the 5d shell of Ta, so any level or spin that involves that shell is less sure.", "The remaining notes are on the crystal's structure and ground state.", "In a wide-gap oxide of Ti, V, Nb, Ta, Mo or W, the gap in r²SCAN is typically 0 to 15% below the measured edge of absorption, by our tests."], "caution": "Some of these results are doubtful; see the notes after them.", "structure": {"cell": {"a": 5.735, "c": 14.245}, "sites": [["Pb", "3a", 0, 0, 0], ["Pb", "3a", 0, 0, 0.4975], ["Zr", "3a", 0, 0, 0.7296], ["Ti", "3a", 0, 0, 0.2297], ["O", "9b", 0.1667, 0.8333, 0.2936], ["O", "9b", 0.1768, 0.8232, 0.7987]], "relaxed_in": "r²SCAN", "starting_structure": "a calculated one from the Materials Project"}, "values": {"host_band_gap_eV": 3.88, "stable_charges": [1], "further_charges_may_be_stable": true, "transition_levels": [], "formation_energy_with_fermi_level_at_valence_band_top_eV": {"+1": -2.3}, "formation_energy_with_fermi_level_in_mid_gap_eV": -0.36, "growth_for_these_energies": {"favours_the_defect": "most", "chemical_potentials_from_elements_at_0_K_eV": {"Ta": -5.24, "Ti": -5.23}, "in_equilibrium_with": ["the phases into which the crystal would decompose, in its place", "elemental Pb", "solid PbO from the Materials Project", "solid ZrO₂ from the Materials Project", "solid PbTiO₃ from the Materials Project", "solid Pb₄Zr₂Ta₂O₁₃ (structure by analogy)"]}}, "ground_state": {"method": "r²SCAN", "program": "our DFT code", "energy_above_hull_meV_per_atom": 31, "magnetic_order": "none"}, "notes_on_the_results": {"notes": ["Aligned by the mean electrostatic potential, HSE06's valence-band top lies 0.43 eV below r²SCAN's, and its conduction-band bottom 0.46 eV above r²SCAN's, whose gap is 2.99 eV with the supercell's settings. These values leave out spin–orbit coupling, which narrows the ground state's gap by 0.04 eV. Unless it is said below, a deep level stays put while those edges move, so its depth changes by that edge's shift.", "With r²SCAN, VASP also relaxed the states that are stable or nearly so in a larger supercell, of 130 atoms whose images lie 12.8 Å apart, and corrected them likewise. That changed their energies by −0.01 eV at +1 and −0.04 eV at 0 with the electron trapped. The results include those changes, while the structures, the relaxation that follows a capture and any other state's energy are the first cell's. Counting from the valence-band top, the first cell alone gave (+1/0) at 3.48 eV. Not all of that is settled.", "It isn't known whether the defect can turn negative.", "At a charge of +1, it has 6 O at 1.94 to 2.04 Å, where Ti had 6 O at 1.89 to 2.09 Å. At a charge of 0 the defect has the localised electron. 83% of its orbital is on one Ti. The Ti's 6 bonds to O, of 1.90 to 2.09 Å, lengthen by between 0.01 and 0.13 Å.", "These energies put the crystal 31 meV per atom above its competing phases of other formulas, so it is taken as level with them, which narrows the chemical potentials' range or fixes them.", "The following capture's numbers are only for information, and aren't settled, since the energy of one of its two charges isn't. At a charge of 0 the defect can capture a hole from the valence-band top, which frees 3.45 eV. The atoms then move, by 2.8 amu^½ Å in mass-weighted distance, and give 0.72 eV to phonons, so the emission peaks at 2.72 eV. Of that relaxation, 0.25 eV is the correction for the cell's size, mostly for the ions' polarisation beyond it. The motion and its forces are only those within the cell. By the forces that set off that motion, the phonons' mean energy is 79 meV, and so the Huang–Rhys factor is 9.1. That makes the band 0.56 eV wide at half its height in the cold, and 0.59 eV at 300 K. The two states' parabolas cross 2.6 eV up, which is the classical barrier to capture without light. Any error in HSE06's gap passes into these energies.", "Where Ta has a partly filled d or f shell, its levels are less sure, since r²SCAN misplaces such a shell. At a charge of −1 the extra electrons spread widely from each of the search's usual starting structures that settled in PBEsol, whose conduction band lies too low. So four distorted starting structures were relaxed again at a k-point where that band lies 0.11 eV higher. None gave a settled structure with those electrons localised in the gap. A DX centre isn't ruled out.", "An electron traps itself beside it by 0.44 eV, and in the perfect crystal by 0.39 eV, so the defect hardly binds it, and the energy and levels at a charge of 0 aren't counted.", "These numbers aren't settled, and are only for information. With the Fermi level at the valence-band top, the formation energy came out at 1.14 eV at a charge of 0. A localised carrier's energy is from an orbital of the distorted cell without it, and moves with its band edge from r²SCAN to HSE06. Counted from the valence-band top, the runs put the level (+1/0) at 3.45 eV.", "O₂ is taken as no richer than at 1000 K and 1 bar, and all else is at 0 K. With the Fermi level less than 2.30 eV above the valence-band top its energy is below zero, so it would form until it had pushed the Fermi level back.", "This defect has settled charges or levels only in r²SCAN, so no other functional confirms them.", "The remaining notes are on the crystal's structure and ground state.", "Another structure of this formula, one from the Materials Project in space group P4mm, lies 10 meV per atom below the crystal."]}, "run_times": {"this_property": ["Our DFT code, r²SCAN single point (10 atoms, 4×4×4 k-mesh): 6 s on 4 vCPUs (AMD EPYC).", "Our DFT code, HSE06 single point with band energies (10 atoms, 50 k-points, bands at 3 k-points): 34 s on 16 vCPUs (AMD EPYC).", "Our DFT code, r²SCAN single point with band energies (10 atoms, 5×5×5 k-mesh, bands at 4 k-points): 7 s on 4 vCPUs (AMD EPYC).", "Our DFT code, r²SCAN DFPT Γ-point phonons, permittivity and Born charges with their ground state (10 atoms, 4×4×4 k-mesh, further k-points of its own for the field's response): 17 s on 16 vCPUs (AMD EPYC).", "Our DFT code, r²SCAN DFPT Γ-point phonons with their ground state (10 atoms, 320 k-points): 36 s on 16 vCPUs (AMD EPYC).", "pydefect, finite-size charge corrections, 17 runs: 2 to 3 s each on 4 vCPUs (AMD EPYC), summing to 43 s.", "Its runs, timed or not, include those on the perfect crystal, and any on an element, but not those behind its hull of competing phases."]}}